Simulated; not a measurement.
{"formula": "MgV6O15", "space_group": "P1", "property": "electric field gradients and quadrupole couplings", "method": {"name": "r²SCAN+U (U = 1 eV on V)", "program": "dft", "known_error": "In our tests on 74 crystals, none a known magnet or with a U, 83 quadrupole couplings lay typically 10% from the measured ones, but small ones can be far off, and in four salts with nearly degenerate d orbitals Fe's Mössbauer splittings were mostly 1.6 to 3 times too large."}, "notes": ["The gradients are for atoms at rest. Vzz is the tensor's principal value of largest size. A coupling is the size of eQVzz/h, for the isotope's tabulated quadrupole moment Q (Stone, IAEA, INDC(NDS)-0833, 2021). A site's number counts its element's sites in the structure's order.", "The gradients are those of the magnetic state, whose order, uneven filling of the orbitals or slight distortion can give a site a gradient or an asymmetry that the structure's symmetry forbids. Where it makes a site's atoms differ, the largest is given. An NQR line leaves out the hyperfine field of that order, which would split it.", "The remaining notes are on the crystal's structure and ground state.", "r²SCAN+U can choose the wrong magnetic order, or give one to a crystal that really has none.", "A U can give moments to a compound with one d electron that really has none, as it does the metal SrVO₃, and VO₂, whose ions really pair."], "caution": "Some of these results are doubtful; see the notes after them.", "values": {"sites": {"Mg": {"Vzz_1e21_V_per_m2": -1.33, "asymmetry": 0.83, "isotope": "25Mg", "quadrupole_coupling_size_MHz": 6.41, "highest_NQR_line_MHz": 1.74}, "V1": {"Vzz_1e21_V_per_m2": 3.73, "asymmetry": 0.71, "Vzz_axis": "along b", "isotope": "51V", "quadrupole_coupling_size_MHz": 4.69, "highest_NQR_line_MHz": 0.951}, "V2": {"Vzz_1e21_V_per_m2": -5.13, "asymmetry": 0.6, "Vzz_axis": "along a", "isotope": "51V", "quadrupole_coupling_size_MHz": 6.45, "highest_NQR_line_MHz": 1.33}, "V3": {"Vzz_1e21_V_per_m2": 4.2, "asymmetry": 0.49, "Vzz_axis": "at 39° to its shortest bond (to O)", "isotope": "51V", "quadrupole_coupling_size_MHz": 5.28, "highest_NQR_line_MHz": 1.1}, "V4": {"Vzz_1e21_V_per_m2": 1.62, "asymmetry": 0.83, "Vzz_axis": "at 85° to its shortest bond (to O)", "isotope": "51V", "quadrupole_coupling_size_MHz": 2.04, "highest_NQR_line_MHz": 0.405}, "V5": {"Vzz_1e21_V_per_m2": 10.3, "asymmetry": 0.28, "Vzz_axis": "towards a neighbouring O", "isotope": "51V", "quadrupole_coupling_size_MHz": 13.0, "highest_NQR_line_MHz": 2.75}, "V6": {"Vzz_1e21_V_per_m2": 4.45, "asymmetry": 0.6, "Vzz_axis": "at 63° to its shortest bond (to O)", "isotope": "51V", "quadrupole_coupling_size_MHz": 5.6, "highest_NQR_line_MHz": 1.15}, "O1": {"Vzz_1e21_V_per_m2": 3.44, "asymmetry": 0.87, "isotope": "17O", "quadrupole_coupling_size_MHz": 2.13, "highest_NQR_line_MHz": 0.575}, "O2": {"Vzz_1e21_V_per_m2": -2.15, "asymmetry": 0.29, "isotope": "17O", "quadrupole_coupling_size_MHz": 1.33, "highest_NQR_line_MHz": 0.392}, "O3": {"Vzz_1e21_V_per_m2": 4.06, "asymmetry": 0.59, "isotope": "17O", "quadrupole_coupling_size_MHz": 2.52, "highest_NQR_line_MHz": 0.713}, "O4": {"Vzz_1e21_V_per_m2": 2.35, "asymmetry": 0.79, "isotope": "17O", "quadrupole_coupling_size_MHz": 1.46, "highest_NQR_line_MHz": 0.398}, "O5": {"Vzz_1e21_V_per_m2": -3.77, "asymmetry": 0.6, "isotope": "17O", "quadrupole_coupling_size_MHz": 2.33, "highest_NQR_line_MHz": 0.659}, "O6": {"Vzz_1e21_V_per_m2": -3.19, "asymmetry": 0.72, "isotope": "17O", "quadrupole_coupling_size_MHz": 1.97, "highest_NQR_line_MHz": 0.547}, "O7": {"Vzz_1e21_V_per_m2": 0.56, "asymmetry": 0.63, "isotope": "17O", "quadrupole_coupling_size_MHz": 0.344, "highest_NQR_line_MHz": 0.097}, "O8": {"Vzz_1e21_V_per_m2": -2.01, "asymmetry": 0.27, "isotope": "17O", "quadrupole_coupling_size_MHz": 1.25, "highest_NQR_line_MHz": 0.369}, "O9": {"Vzz_1e21_V_per_m2": -2.72, "asymmetry": 0.2, "isotope": "17O", "quadrupole_coupling_size_MHz": 1.68, "highest_NQR_line_MHz": 0.501}, "O10": {"Vzz_1e21_V_per_m2": -5.82, "asymmetry": 0.82, "isotope": "17O", "quadrupole_coupling_size_MHz": 3.6, "highest_NQR_line_MHz": 0.981}, "O11": {"Vzz_1e21_V_per_m2": -1.42, "asymmetry": 0.84, "isotope": "17O", "quadrupole_coupling_size_MHz": 0.881, "highest_NQR_line_MHz": 0.239}, "O12": {"Vzz_1e21_V_per_m2": 2.19, "asymmetry": 0.85, "isotope": "17O", "quadrupole_coupling_size_MHz": 1.35, "highest_NQR_line_MHz": 0.367}, "O13": {"Vzz_1e21_V_per_m2": -4.26, "asymmetry": 1.0, "isotope": "17O", "quadrupole_coupling_size_MHz": 2.64, "highest_NQR_line_MHz": 0.699}, "O14": {"Vzz_1e21_V_per_m2": 3.83, "asymmetry": 0.76, "isotope": "17O", "quadrupole_coupling_size_MHz": 2.37, "highest_NQR_line_MHz": 0.651}, "O15": {"Vzz_1e21_V_per_m2": -2.55, "asymmetry": 0.92, "isotope": "17O", "quadrupole_coupling_size_MHz": 1.58, "highest_NQR_line_MHz": 0.424}}}, "structure": {"cell": {"a": 3.593, "b": 7.676, "c": 10.409, "alpha": 65.42, "beta": 81.76, "gamma": 79.77}, "sites": [["Mg", "1a", 0.2411, 0.1025, -0.121], ["V", "1a", 0.2104, 0.6415, 0.161], ["V", "1a", 0.4171, 0.1759, 0.1704], ["V", "1a", 0.3452, 0.5675, 0.8591], ["V", "1a", 0.752, 0.3246, 0.3803], ["V", "1a", 0.8153, 0.9088, 0.6953], ["V", "1a", 0.9466, 0.8767, 0.4002], ["O", "1a", 0.0899, 0.753, 0.2732], ["O", "1a", 0.2139, 0.8169, 1.0018], ["O", "1a", 0.2733, 0.3375, 0.3203], ["O", "1a", 0.3419, 0.4456, 0.043], ["O", "1a", 0.3373, 0.8289, 0.7036], ["O", "1a", 0.4419, 0.9444, 0.3505], ["O", "1a", 0.5045, 0.0945, 0.0452], ["O", "1a", 0.3861, 0.3941, 0.8059], ["O", "1a", 0.665, 0.4171, 0.4917], ["O", "1a", 0.7288, 0.5601, 0.194], ["O", "1a", 0.7617, 0.0618, 0.7768], ["O", "1a", 0.8215, 0.0668, 0.4948], ["O", "1a", 0.8329, 0.6487, 0.8464], ["O", "1a", 0.8966, 0.1765, 0.2146], ["O", "1a", 0.9492, 0.7038, 0.5519]], "relaxed_in": "r²SCAN+U (U = 1 eV on V)", "starting_structure": "a calculated one from the Materials Project"}, "ground_state": {"method": "r²SCAN+U", "program": "dft", "energy_above_hull_meV_per_atom": 49, "magnetic_order": "ferrimagnetic", "kind_of_order_is_decided_in_this_method": false}, "notes_on_the_results": {"notes": ["By Löwdin's projections, V2's d orbitals hold 3.20 electrons, and dxy + dx²−y² − (dxz + dyz)/2 − dz² is −0.08, with z along the axis of Vzz; V5's d orbitals hold 3.20 electrons, and dxy + dx²−y² − (dxz + dyz)/2 − dz² is +0.44, with z along the axis of Vzz; V6's d orbitals hold 3.22 electrons, and dxy + dx²−y² − (dxz + dyz)/2 − dz² is +0.09, with z along the axis of Vzz. These counts move charge from anions to cations, so they compare only between sites with like neighbours, and to about 0.03 electron. A positive imbalance makes Vzz more positive, but uneven p orbitals, which aren't counted, often outweigh it.", "At Mg, O1, O2, O3, O4, O5, O6, O7, O8, O9, O10, O11, O12, O13, O14 and O15, a coarser mesh of k-points may change the gradient by up to a quarter, or by 0.04 × 10²¹ V/m² where it is small.", "Where the asymmetry is near 1, Vzz's sign and axis say little.", "The remaining notes are on the crystal's structure and ground state.", "The crystal's relaxation moved far from the starting structure.", "The magnetic order is undecided, since a last start reached a state below the one that is given, and no other orders were tried there.", "Against the structure on which the magnetic orders were first compared, the lowest one's relaxation strains the crystal by up to 3.5% and shifts atoms by up to 0.48 Å.", "Relaxed from the crystal's structure, a start with parallel spins ends as low or lower, so the magnetic order is in doubt.", "Relaxed from the opposed order's symmetrised structure and larger moments, the crystal reaches a state with parallel spins that lies 5.5 meV per magnetic atom below the state that is given.", "The electrons with a U may settle in several states, and this is the lowest that a search found in this cell.", "The ground state's Fermi level lies about 1.0 eV above a gap of about 0.9 eV, with 2 electrons between them for every 22 atoms.", "The crystal comes out as a metal with its U, which suits insulators: a U favours moments, and an order of charges or orbitals that would open a gap can be missed."]}, "run_times": {"this_property": ["r²SCAN+U single point with electric field gradients, 2 runs (22 atoms, spin-polarised): 2.7 min (384 k-points) and 8.3 min (840 k-points) on 16 vCPUs (AMD EPYC).", "r²SCAN+U single point (22 atoms, 384 k-points, spin-polarised): 4.2 min on 16 vCPUs (AMD EPYC).", "Together these used 4.0 vCPU-hours."]}}